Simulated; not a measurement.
{"series": "H₂S splitting across the bonds of hydrogenated amorphous silicon nitride (SiN:H) with 20% H", "what_changes": "the bond", "about": "These values are gathered from the members' own records, and the series may have further members that aren't given here. A pair of members is compared in the methods that have both. The methods disagree on it if two put it in opposite orders, each by more than any stated margin, and it's otherwise too close to tell if one is within that margin. Signs are counted likewise. A percentage is null where the mean size is within the margin. Agreement between methods doesn't show that they're right.", "quantities": [{"quantity": "the lowest top over the free gas, in eV", "methods_and_checks": ["Plane-wave PAW DFT in VASP 6.6.1, at Γ, in periodic amorphous cells with no surface, which a learned potential quenched or annealed and DFT relaxed. The learned potential PET-MAD searched the bonds, and r²SCAN+rVV10 repeated a few. The other methods are single points at its structures. A molecule H–Y splits across a bond M–X, to give M–Y and X–H. It reacts, with no second one to help it, and energies have no zero-point term. A top is a path's highest saddle, and its barrier counts from the lowest minimum found before it, inside the film. A lowest value is among the few bonds that DFT repeated, and a typical one is a mean over about three near the potential's median. Energies over the free gas include the strain of making room in a cell of fixed volume, which a surface would spare, and which can outweigh the bonds' own energies in a dense film or for a large molecule. At a metal, Y usually ends among several cations, of which M is only one and needn't be the nearest, so a film's different bonds can give much the same products. In a silicate X may have no second Si, so that the reaction there cuts no bridge between two Si. These reactions missed our thin check against measurements: the lowest energies of reaction were about 1.1 eV (530%) too low, the measured ones lay between our lowest and typical ones, and one of three orders was wrong. In small molecules all four functionals put such tops about 0.2 eV (15%) under CCSD(T)'s, so their agreement doesn't bound the error. A typical value is also unsure by about 0.2 eV (11 to 27%), from the choice of bonds. In films with a metal, a harder search moved values by up to 0.4 eV (about half their size), and a large molecule's typical ones by far more."], "members": [{"member": "Si–H", "r²SCAN+rVV10": 1.05, "r²SCAN": 1.43, "rev-vdW-DF2": 1.05, "PBE0-D3(BJ)": 0.95}, {"member": "Si–N", "note": "With the gas taken from the path's start, the film relaxes to a form 0.13 eV over its first, so energies over the bare film may be too high by as much, and the barrier off by as much.", "r²SCAN+rVV10": 0.15, "r²SCAN": 0.55, "rev-vdW-DF2": 0.2, "PBE0-D3(BJ)": 0.01}], "agreement": {"margin": 0.1, "all methods": {"on_each_member's_sign": {"agree": 1, "disagree": 0, "too_close_to_tell": 1}, "on_each_pair's_order": {"agree": 1, "disagree": 0}}, "r²SCAN against r²SCAN+rVV10": {"on_each_member's_sign": {"agree": 2, "disagree": 0}, "on_each_pair's_order": {"agree": 1, "disagree": 0}, "mean_difference": 0.39, "mean_absolute_difference_as_percent_of_the_mean_size": 65.0, "mean_absolute_difference_in_changes_between_members_as_percent_of_their_mean_size": 2.2}, "rev-vdW-DF2 against r²SCAN+rVV10": {"on_each_member's_sign": {"agree": 2, "disagree": 0}, "on_each_pair's_order": {"agree": 1, "disagree": 0}, "mean_difference": 0.025, "mean_absolute_difference_as_percent_of_the_mean_size": 4.2, "mean_absolute_difference_in_changes_between_members_as_percent_of_their_mean_size": 5.6}, "PBE0-D3(BJ) against r²SCAN+rVV10": {"on_each_member's_sign": {"agree": 1, "disagree": 0, "too_close_to_tell": 1}, "on_each_pair's_order": {"agree": 1, "disagree": 0}, "mean_difference": -0.12, "mean_absolute_difference_as_percent_of_the_mean_size": 20.0, "mean_absolute_difference_in_changes_between_members_as_percent_of_their_mean_size": 4.4}}}, {"quantity": "the barrier at the bond with the lowest top, in eV", "methods_and_checks": ["Plane-wave PAW DFT in VASP 6.6.1, at Γ, in periodic amorphous cells with no surface, which a learned potential quenched or annealed and DFT relaxed. The learned potential PET-MAD searched the bonds, and r²SCAN+rVV10 repeated a few. The other methods are single points at its structures. A molecule H–Y splits across a bond M–X, to give M–Y and X–H. It reacts, with no second one to help it, and energies have no zero-point term. A top is a path's highest saddle, and its barrier counts from the lowest minimum found before it, inside the film. A lowest value is among the few bonds that DFT repeated, and a typical one is a mean over about three near the potential's median. Energies over the free gas include the strain of making room in a cell of fixed volume, which a surface would spare, and which can outweigh the bonds' own energies in a dense film or for a large molecule. At a metal, Y usually ends among several cations, of which M is only one and needn't be the nearest, so a film's different bonds can give much the same products. In a silicate X may have no second Si, so that the reaction there cuts no bridge between two Si. These reactions missed our thin check against measurements: the lowest energies of reaction were about 1.1 eV (530%) too low, the measured ones lay between our lowest and typical ones, and one of three orders was wrong. In small molecules all four functionals put such tops about 0.2 eV (15%) under CCSD(T)'s, so their agreement doesn't bound the error. A typical value is also unsure by about 0.2 eV (11 to 27%), from the choice of bonds. In films with a metal, a harder search moved values by up to 0.4 eV (about half their size), and a large molecule's typical ones by far more."], "members": [{"member": "Si–H", "r²SCAN+rVV10": 1.85, "r²SCAN": 1.9, "rev-vdW-DF2": 1.85, "PBE0-D3(BJ)": 1.82}, {"member": "Si–N", "note": "With the gas taken from the path's start, the film relaxes to a form 0.13 eV over its first, so energies over the bare film may be too high by as much, and the barrier off by as much.", "r²SCAN+rVV10": 0.18, "r²SCAN": 0.18, "rev-vdW-DF2": 0.16, "PBE0-D3(BJ)": 0.22}], "agreement": {"margin": 0.1, "all methods": {"on_each_member's_sign": {"agree": 2, "disagree": 0}, "on_each_pair's_order": {"agree": 1, "disagree": 0}}, "r²SCAN against r²SCAN+rVV10": {"on_each_member's_sign": {"agree": 2, "disagree": 0}, "on_each_pair's_order": {"agree": 1, "disagree": 0}, "mean_difference": 0.025, "mean_absolute_difference_as_percent_of_the_mean_size": 2.5, "mean_absolute_difference_in_changes_between_members_as_percent_of_their_mean_size": 3.0}, "rev-vdW-DF2 against r²SCAN+rVV10": {"on_each_member's_sign": {"agree": 2, "disagree": 0}, "on_each_pair's_order": {"agree": 1, "disagree": 0}, "mean_difference": -0.01, "mean_absolute_difference_as_percent_of_the_mean_size": 1.0, "mean_absolute_difference_in_changes_between_members_as_percent_of_their_mean_size": 1.2}, "PBE0-D3(BJ) against r²SCAN+rVV10": {"on_each_member's_sign": {"agree": 2, "disagree": 0}, "on_each_pair's_order": {"agree": 1, "disagree": 0}, "mean_difference": 0.005, "mean_absolute_difference_as_percent_of_the_mean_size": 3.4, "mean_absolute_difference_in_changes_between_members_as_percent_of_their_mean_size": 4.2}}}, {"quantity": "the lowest energy of reaction, in eV", "methods_and_checks": ["Plane-wave PAW DFT in VASP 6.6.1, at Γ, in periodic amorphous cells with no surface, which a learned potential quenched or annealed and DFT relaxed. The learned potential PET-MAD searched the bonds, and r²SCAN+rVV10 repeated a few. The other methods are single points at its structures. A molecule H–Y splits across a bond M–X, to give M–Y and X–H. It reacts, with no second one to help it, and energies have no zero-point term. A top is a path's highest saddle, and its barrier counts from the lowest minimum found before it, inside the film. A lowest value is among the few bonds that DFT repeated, and a typical one is a mean over about three near the potential's median. Energies over the free gas include the strain of making room in a cell of fixed volume, which a surface would spare, and which can outweigh the bonds' own energies in a dense film or for a large molecule. At a metal, Y usually ends among several cations, of which M is only one and needn't be the nearest, so a film's different bonds can give much the same products. In a silicate X may have no second Si, so that the reaction there cuts no bridge between two Si. These reactions missed our thin check against measurements: the lowest energies of reaction were about 1.1 eV (530%) too low, the measured ones lay between our lowest and typical ones, and one of three orders was wrong. In small molecules all four functionals put such tops about 0.2 eV (15%) under CCSD(T)'s, so their agreement doesn't bound the error. A typical value is also unsure by about 0.2 eV (11 to 27%), from the choice of bonds. In films with a metal, a harder search moved values by up to 0.4 eV (about half their size), and a large molecule's typical ones by far more."], "members": [{"member": "Si–H", "r²SCAN+rVV10": -0.95, "r²SCAN": -0.69, "rev-vdW-DF2": -0.95, "PBE0-D3(BJ)": -0.98}, {"member": "Si–N", "note": "With the gas taken from the path's start, the film relaxes to a form 0.13 eV over its first, so energies over the bare film may be too high by as much, and the barrier off by as much.", "r²SCAN+rVV10": -1.08, "r²SCAN": -0.71, "rev-vdW-DF2": -0.83, "PBE0-D3(BJ)": -1.36}], "agreement": {"margin": 0.1, "all methods": {"on_each_member's_sign": {"agree": 2, "disagree": 0}, "on_each_pair's_order": {"agree": 0, "disagree": 1}}, "r²SCAN against r²SCAN+rVV10": {"on_each_member's_sign": {"agree": 2, "disagree": 0}, "on_each_pair's_order": {"agree": 0, "disagree": 0, "too_close_to_tell": 1}, "mean_difference": 0.315, "mean_absolute_difference_as_percent_of_the_mean_size": 31.0, "mean_absolute_difference_in_changes_between_members_as_percent_of_their_mean_size": 84.6}, "rev-vdW-DF2 against r²SCAN+rVV10": {"on_each_member's_sign": {"agree": 2, "disagree": 0}, "on_each_pair's_order": {"agree": 0, "disagree": 1}, "mean_difference": 0.125, "mean_absolute_difference_as_percent_of_the_mean_size": 12.3, "mean_absolute_difference_in_changes_between_members_as_percent_of_their_mean_size": 192.3}, "PBE0-D3(BJ) against r²SCAN+rVV10": {"on_each_member's_sign": {"agree": 2, "disagree": 0}, "on_each_pair's_order": {"agree": 1, "disagree": 0}, "mean_difference": -0.155, "mean_absolute_difference_as_percent_of_the_mean_size": 15.3, "mean_absolute_difference_in_changes_between_members_as_percent_of_their_mean_size": 192.3}}}, {"quantity": "a typical top over the free gas, in eV", "methods_and_checks": ["Plane-wave PAW DFT in VASP 6.6.1, at Γ, in periodic amorphous cells with no surface, which a learned potential quenched or annealed and DFT relaxed. The learned potential PET-MAD searched the bonds, and r²SCAN+rVV10 repeated a few. The other methods are single points at its structures. A molecule H–Y splits across a bond M–X, to give M–Y and X–H. It reacts, with no second one to help it, and energies have no zero-point term. A top is a path's highest saddle, and its barrier counts from the lowest minimum found before it, inside the film. A lowest value is among the few bonds that DFT repeated, and a typical one is a mean over about three near the potential's median. Energies over the free gas include the strain of making room in a cell of fixed volume, which a surface would spare, and which can outweigh the bonds' own energies in a dense film or for a large molecule. At a metal, Y usually ends among several cations, of which M is only one and needn't be the nearest, so a film's different bonds can give much the same products. In a silicate X may have no second Si, so that the reaction there cuts no bridge between two Si. These reactions missed our thin check against measurements: the lowest energies of reaction were about 1.1 eV (530%) too low, the measured ones lay between our lowest and typical ones, and one of three orders was wrong. In small molecules all four functionals put such tops about 0.2 eV (15%) under CCSD(T)'s, so their agreement doesn't bound the error. A typical value is also unsure by about 0.2 eV (11 to 27%), from the choice of bonds. In films with a metal, a harder search moved values by up to 0.4 eV (about half their size), and a large molecule's typical ones by far more."], "members": [{"member": "Si–H", "note": "It's over 3 bonds.", "r²SCAN+rVV10": 1.98, "r²SCAN": 2.4, "rev-vdW-DF2": 1.96, "PBE0-D3(BJ)": 1.77}, {"member": "Si–N", "note": "It's over 3 bonds. The potential found a path of this reaction's own at only 3 of 24 random bonds. M and X stay bonded at 1 of them. A doubt at one of them: With the gas taken from the path's start, the film relaxes to a form 0.13 eV over its first, so energies over the bare film may be too high by as much, and the barrier off by as much. A doubt at one of them: The path's stretches weren't all joined by saddles' own descents, so it may have a further hump.", "r²SCAN+rVV10": 2.79, "r²SCAN": 3.2, "rev-vdW-DF2": 2.71, "PBE0-D3(BJ)": 2.47}], "agreement": {"margin": 0.1, "all methods": {"on_each_member's_sign": {"agree": 2, "disagree": 0}, "on_each_pair's_order": {"agree": 1, "disagree": 0}}, "r²SCAN against r²SCAN+rVV10": {"on_each_member's_sign": {"agree": 2, "disagree": 0}, "on_each_pair's_order": {"agree": 1, "disagree": 0}, "mean_difference": 0.415, "mean_absolute_difference_as_percent_of_the_mean_size": 17.4, "mean_absolute_difference_in_changes_between_members_as_percent_of_their_mean_size": 1.2}, "rev-vdW-DF2 against r²SCAN+rVV10": {"on_each_member's_sign": {"agree": 2, "disagree": 0}, "on_each_pair's_order": {"agree": 1, "disagree": 0}, "mean_difference": -0.05, "mean_absolute_difference_as_percent_of_the_mean_size": 2.1, "mean_absolute_difference_in_changes_between_members_as_percent_of_their_mean_size": 7.4}, "PBE0-D3(BJ) against r²SCAN+rVV10": {"on_each_member's_sign": {"agree": 2, "disagree": 0}, "on_each_pair's_order": {"agree": 1, "disagree": 0}, "mean_difference": -0.265, "mean_absolute_difference_as_percent_of_the_mean_size": 11.1, "mean_absolute_difference_in_changes_between_members_as_percent_of_their_mean_size": 13.6}}}, {"quantity": "a typical barrier, in eV", "methods_and_checks": ["Plane-wave PAW DFT in VASP 6.6.1, at Γ, in periodic amorphous cells with no surface, which a learned potential quenched or annealed and DFT relaxed. The learned potential PET-MAD searched the bonds, and r²SCAN+rVV10 repeated a few. The other methods are single points at its structures. A molecule H–Y splits across a bond M–X, to give M–Y and X–H. It reacts, with no second one to help it, and energies have no zero-point term. A top is a path's highest saddle, and its barrier counts from the lowest minimum found before it, inside the film. A lowest value is among the few bonds that DFT repeated, and a typical one is a mean over about three near the potential's median. Energies over the free gas include the strain of making room in a cell of fixed volume, which a surface would spare, and which can outweigh the bonds' own energies in a dense film or for a large molecule. At a metal, Y usually ends among several cations, of which M is only one and needn't be the nearest, so a film's different bonds can give much the same products. In a silicate X may have no second Si, so that the reaction there cuts no bridge between two Si. These reactions missed our thin check against measurements: the lowest energies of reaction were about 1.1 eV (530%) too low, the measured ones lay between our lowest and typical ones, and one of three orders was wrong. In small molecules all four functionals put such tops about 0.2 eV (15%) under CCSD(T)'s, so their agreement doesn't bound the error. A typical value is also unsure by about 0.2 eV (11 to 27%), from the choice of bonds. In films with a metal, a harder search moved values by up to 0.4 eV (about half their size), and a large molecule's typical ones by far more."], "members": [{"member": "Si–H", "note": "It's over 3 bonds.", "r²SCAN+rVV10": 1.35, "r²SCAN": 1.36, "rev-vdW-DF2": 1.31, "PBE0-D3(BJ)": 1.42}, {"member": "Si–N", "note": "It's over 3 bonds. The potential found a path of this reaction's own at only 3 of 24 random bonds. M and X stay bonded at 1 of them. A doubt at one of them: With the gas taken from the path's start, the film relaxes to a form 0.13 eV over its first, so energies over the bare film may be too high by as much, and the barrier off by as much. A doubt at one of them: The path's stretches weren't all joined by saddles' own descents, so it may have a further hump.", "r²SCAN+rVV10": 2.09, "r²SCAN": 2.09, "rev-vdW-DF2": 1.97, "PBE0-D3(BJ)": 2.02}], "agreement": {"margin": 0.1, "all methods": {"on_each_member's_sign": {"agree": 2, "disagree": 0}, "on_each_pair's_order": {"agree": 1, "disagree": 0}}, "r²SCAN against r²SCAN+rVV10": {"on_each_member's_sign": {"agree": 2, "disagree": 0}, "on_each_pair's_order": {"agree": 1, "disagree": 0}, "mean_difference": 0.005, "mean_absolute_difference_as_percent_of_the_mean_size": 0.3, "mean_absolute_difference_in_changes_between_members_as_percent_of_their_mean_size": 1.4}, "rev-vdW-DF2 against r²SCAN+rVV10": {"on_each_member's_sign": {"agree": 2, "disagree": 0}, "on_each_pair's_order": {"agree": 1, "disagree": 0}, "mean_difference": -0.08, "mean_absolute_difference_as_percent_of_the_mean_size": 4.7, "mean_absolute_difference_in_changes_between_members_as_percent_of_their_mean_size": 10.8}, "PBE0-D3(BJ) against r²SCAN+rVV10": {"on_each_member's_sign": {"agree": 2, "disagree": 0}, "on_each_pair's_order": {"agree": 1, "disagree": 0}, "mean_difference": 0.0, "mean_absolute_difference_as_percent_of_the_mean_size": 4.1, "mean_absolute_difference_in_changes_between_members_as_percent_of_their_mean_size": 18.9}}}, {"quantity": "a typical energy of reaction, in eV", "methods_and_checks": ["Plane-wave PAW DFT in VASP 6.6.1, at Γ, in periodic amorphous cells with no surface, which a learned potential quenched or annealed and DFT relaxed. The learned potential PET-MAD searched the bonds, and r²SCAN+rVV10 repeated a few. The other methods are single points at its structures. A molecule H–Y splits across a bond M–X, to give M–Y and X–H. It reacts, with no second one to help it, and energies have no zero-point term. A top is a path's highest saddle, and its barrier counts from the lowest minimum found before it, inside the film. A lowest value is among the few bonds that DFT repeated, and a typical one is a mean over about three near the potential's median. Energies over the free gas include the strain of making room in a cell of fixed volume, which a surface would spare, and which can outweigh the bonds' own energies in a dense film or for a large molecule. At a metal, Y usually ends among several cations, of which M is only one and needn't be the nearest, so a film's different bonds can give much the same products. In a silicate X may have no second Si, so that the reaction there cuts no bridge between two Si. These reactions missed our thin check against measurements: the lowest energies of reaction were about 1.1 eV (530%) too low, the measured ones lay between our lowest and typical ones, and one of three orders was wrong. In small molecules all four functionals put such tops about 0.2 eV (15%) under CCSD(T)'s, so their agreement doesn't bound the error. A typical value is also unsure by about 0.2 eV (11 to 27%), from the choice of bonds. In films with a metal, a harder search moved values by up to 0.4 eV (about half their size), and a large molecule's typical ones by far more."], "members": [{"member": "Si–H", "note": "It's over 3 bonds.", "r²SCAN+rVV10": -0.05, "r²SCAN": 0.24, "rev-vdW-DF2": -0.02, "PBE0-D3(BJ)": -0.2}, {"member": "Si–N", "note": "It's over 3 bonds. The potential found a path of this reaction's own at only 3 of 24 random bonds. M and X stay bonded at 1 of them. A doubt at one of them: With the gas taken from the path's start, the film relaxes to a form 0.13 eV over its first, so energies over the bare film may be too high by as much, and the barrier off by as much.", "r²SCAN+rVV10": 2.1, "r²SCAN": 2.5, "rev-vdW-DF2": 2.09, "PBE0-D3(BJ)": 1.72}], "agreement": {"margin": 0.1, "all methods": {"on_each_member's_sign": {"agree": 1, "disagree": 1}, "on_each_pair's_order": {"agree": 1, "disagree": 0}}, "r²SCAN against r²SCAN+rVV10": {"on_each_member's_sign": {"agree": 1, "disagree": 0, "too_close_to_tell": 1}, "on_each_pair's_order": {"agree": 1, "disagree": 0}, "mean_difference": 0.345, "mean_absolute_difference_as_percent_of_the_mean_size": 32.1, "mean_absolute_difference_in_changes_between_members_as_percent_of_their_mean_size": 5.1}, "rev-vdW-DF2 against r²SCAN+rVV10": {"on_each_member's_sign": {"agree": 1, "disagree": 0, "too_close_to_tell": 1}, "on_each_pair's_order": {"agree": 1, "disagree": 0}, "mean_difference": 0.01, "mean_absolute_difference_as_percent_of_the_mean_size": 1.9, "mean_absolute_difference_in_changes_between_members_as_percent_of_their_mean_size": 1.9}, "PBE0-D3(BJ) against r²SCAN+rVV10": {"on_each_member's_sign": {"agree": 1, "disagree": 0, "too_close_to_tell": 1}, "on_each_pair's_order": {"agree": 1, "disagree": 0}, "mean_difference": -0.265, "mean_absolute_difference_as_percent_of_the_mean_size": 24.7, "mean_absolute_difference_in_changes_between_members_as_percent_of_their_mean_size": 10.7}}}]}